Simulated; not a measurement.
{"property": "capture of carriers at a defect's level", "host": "β-Ga₂O₃", "formula": "Ga2O3", "space_group": "C2/m", "defect": "Be on a site of Ga next to Li on a site of Ga", "symbol": "Be_Ga–Li_Ga", "level": "(0/-1)", "lies_on": "site 1 of Ga's 2 kinds (4 O at a mean 1.84 Å in the crystal) and site 2 of Ga's 2 kinds (6 O at a mean 2.00 Å in the crystal)", "method": "Every value is calculated by DFT, and not measured, in our plane-wave PAW DFT code. Each is under its method's name: the screened hybrid HSE06; DD-r²SCAN, which is r²SCAN with a share of 1/ε∞ = 0.265 of unscreened exact exchange; the middle-range hybrid HISS; or plain r²SCAN, whose gap is too narrow. The cell has 170 sites, on r²SCAN's lattice, with one mean-value k-point and smooth cutoffs centred on 510 eV (HSE06 and HISS) and 540 eV (DD-r²SCAN and r²SCAN). Each charge's start came from a search of many sites, shapes and spins in r²SCAN and HSE06, on an earlier build. HSE06 relaxed those starts. To find two states that a downhill path joins, one charge's structure is then given the other charge and relaxed. Each method relaxed both states at those spins, and followed each along the line through the minima, with closed shells kept unpolarised. Lower electronic states were searched for at both minima's structures, and not at the other points. The points take a looser SCF tolerance than the default, which moved a test's energy by under 0.2 meV. Where the carrier leaves its orbital on the defect, the difference of the two curves is extended as a straight line. Levels have Kumagai and Oba's correction (Phys. Rev. B 89, 195205), and count from that method's own band edges. The ions beyond the cell are added, as a second vibration that a point charge displaces, to the relaxation energies, Huang–Rhys factors, light, barriers and cross-sections. Cross-sections follow Alkauskas, Yan and Van de Walle (Phys. Rev. B 90, 075202), on each method's anharmonic curves. All take HSE06's electron–phonon coupling with the bands within 26 meV of the edge, uncorrected for the cell's charge, and a point charge's Sommerfeld factor at HSE06's harmonic mean mass. That analysis is by our own code. There is no spin–orbit coupling, dispersion term, vibrational entropy or narrowing of the gap by vibrations.", "lab_check": {"result": "This kind missed most of the marks that were set before it was compared with measurements. Only its levels passed. The figures are HSE06's, mostly for Si, Ge and GaN, and no gate oxide or silicon nitride was checked.", "levels": "Passed in HSE06 and DD-r²SCAN, and missed in the other two. 55 of 57 were found, and missed by 0.13 eV on average (10% of the gap), and by up to 0.67. DD-r²SCAN's missed by 0.13, HISS's by 0.18 and r²SCAN's by 0.28. Differences within a host missed by 0.14 eV, which is 90% of their mean size, though those over 0.2 eV had the right sign in 93% of pairs. The only three in oxides (Ga₂O₃ and ZnO) were all about 0.4 eV too shallow (34 to 71% of their depth). HSE06's gaps of GaN and AlN are 8% too narrow, and the other hybrids' 5 to 16% too wide. Oxides' gaps may be further off.", "relaxation_energies": "Missed. 20 were too large by 0.17 eV on average (53% of the measured mean), as an offset and not a factor, and the other hybrids' were larger still. In GaN about 0.07 eV of that comes from how the measured ones are defined. Changes within a host were good to 28%, and those over 0.1 eV had the right sign in 96% of pairs. Ten phonon energies were 37% too low, largely as they leave out the ions beyond the cell.", "light": "Missed. All 16 energies were too low, by 0.45 eV on average (17%; DD-r²SCAN's missed by 12% and HISS's by 11%) and by up to 1.3 in ZnO, though changes over 0.2 eV within a host all had the right sign. Ten widths in GaN were within 11% on average, but their order was unreliable.", "cross_sections": "Missed badly. 30 of 44 got a value. The 16 that release under three times their relaxation energy were off by a median factor of 10, and by up to 10⁵. The other 14 were off by a median factor of about 6,000, and by up to 10¹⁰ or more, nearly all too low, as were all 7 at attractive centres.", "barriers": "Missed. The cross-sections' own had a value for only 11, which missed by 0.02 eV on average, or as much as their size. Of the 16 classical barriers on the curves, 8 were under 0.1 eV, and the rest were 0.12 to 2.3 eV. So a high barrier or a small cross-section here doesn't show that the real capture is slow."}, "known_error": "A random sample, of 69 levels of 25 defects, was repeated in HSE06 in a cell about twice as large, at one k-point. In gaps over 2 eV the levels moved by 0.3% of the gap on average, the relaxation energies by 1.5% of their mean and the barriers by 5% of theirs. In narrower gaps those were 1.3%, 7% and 27%, the last mostly in a few cases. Cross-sections typically moved under twofold, but at worst by over 10⁵ (in Ge). By the later, fuller set of those repeats, about one in nine distances between the minima, and one in seven Huang–Rhys factors, moved by 10% or more. Searching 26 crossings in all coordinates changed their barriers by about 20% of their mean, and lowered 5 by over 0.1 eV. In a small cell, VASP's HSE06 repeated 172 sums of the two relaxation energies to 0.3% of their mean in the wider gaps, and to 0.5% in the narrower. In one more it ended in another electronic state, and was 55% higher. A barrier that rests on an extended curve is rough. Searching 61 defects again, with three times the random moves, found a lower state at 7 of their 183 stable charges (4%).", "definitions": "Q is the mass-weighted distance along the straight line from the higher charge's minimum (x = 0) to the lower's (x = 1). A charge's relaxation energy is its energy at the other's structure above its own minimum. Its phonon energy is from the cell's curvature along Q about that minimum, and its Huang–Rhys factor counts the phonons in its relaxation. A barrier on the curves is the least classical energy at which the two states meet, with the carrier at its band's edge. Tunnelling or a crossing off the line can make a real activation energy far lower, and a repulsive centre's field adds to it. Marcus's is (released − λ)²/4λ, for the mean relaxation energy λ, where the two are within twofold. A capture is inverted if it releases more than the final charge's relaxation energy. Light's energies are vertical ones, between the level and that band's edge. They're given where they lie in the gap and both charges keep the carrier on the defect, and don't show that it glows. A width is at half height, for a Gaussian. It takes one vibration along the line for all those in the cell, and so is narrower than they would give wherever soft and stiff ones both take part. A cross-section is for direct capture by many phonons alone, into one final structure, and is the coefficient over √(3kT/m), with the density-of-states mass. It leaves out capture through excited or hydrogen-like states, other vibrations, Auger capture and light, so a real one can be far larger. The carrier is taken to be in its band, though many oxides trap holes by themselves. A host's atom between the sites, with an empty site beside it, has sometimes just swung aside by about 1 Å, with its bonds whole. A small v is a vacancy.", "notes_with_values_in_HSE06_unless_they_name_another_method": ["In this host HSE06 traps a hole with no defect, about 0.24 eV from its band's edge. So a defect binds one only by as much as its level is deeper than that.", "Some of these results are doubtful; see the notes after them."], "band_gap_eV": {"HSE06": 4.21, "DD-r²SCAN": 5.54, "HISS": 5.39, "r²SCAN": 3.02}, "level_above_valence_band_eV": {"HSE06": 1.17, "DD-r²SCAN": 1.98, "HISS": 1.81, "r²SCAN": 0.44}, "distance_between_the_minima_u½Å": {"HSE06": 2.69, "DD-r²SCAN": 2.78, "HISS": 2.83, "r²SCAN": 1.56}, "longest_move_of_an_atom_Å": {"HSE06": 0.2, "DD-r²SCAN": 0.22, "HISS": 0.23, "r²SCAN": 0.14}, "part_of_each_relaxation_energy_from_ions_beyond_the_cell_eV": 0.3, "states": [{"charge": 0, "net_spin_μB": 1, "structure_in_HSE06": "One Be lies 0.37 Å from a 4-fold site of Ga, with 4 O at 1.57 to 1.71 Å. One Li lies on a 6-fold site of Ga, with 5 O at 1.92 to 2.21 Å. Those two atoms are 3.67 Å apart. Of the host's other atoms, these have drawn together: O–O from 2.95 to 1.48 Å. Of the host's other atoms, these have drawn apart: Ga–O from 1.94 to 2.88 Å.", "relaxation_is_a_rough_one_from_an_extended_curve_in": "r²SCAN", "relaxation_energy_eV": {"HSE06": 0.99, "DD-r²SCAN": 1.33, "HISS": 1.43, "r²SCAN": 0.48}, "phonon_energy_meV": {"HSE06": 32, "DD-r²SCAN": 34, "HISS": 34, "r²SCAN": 26}, "Huang_Rhys_factor": {"HSE06": 25.0, "DD-r²SCAN": 34.0, "HISS": 37.0, "r²SCAN": 11.0}}, {"charge": -1, "net_spin_μB": 0, "structure_in_HSE06": "One Be lies 0.37 Å from a 4-fold site of Ga, with 4 O at 1.56 to 1.72 Å. One Li lies on a 6-fold site of Ga, with 5 O at 1.94 to 2.31 Å. Those two atoms are 3.64 Å apart. Of the host's other atoms, these have drawn together: O–O from 2.95 to 1.48 Å. Of the host's other atoms, these have drawn apart: Ga–O from 1.94 to 2.87 Å.", "relaxation_energy_eV": {"HSE06": 1.37, "DD-r²SCAN": 1.5, "HISS": 1.56, "r²SCAN": 0.68}, "phonon_energy_meV": {"HSE06": 37, "DD-r²SCAN": 38, "HISS": 39, "r²SCAN": 36}, "Huang_Rhys_factor": {"HSE06": 33.0, "DD-r²SCAN": 35.0, "HISS": 36.0, "r²SCAN": 14.0}}], "electron_capture": {"reaction": "Be_Ga–Li_Ga(0) + e⁻ → Be_Ga–Li_Ga(-1)", "centre": "neutral", "energy_released_eV": {"HSE06": 3.04, "DD-r²SCAN": 3.56, "HISS": 3.58, "r²SCAN": 2.58}, "Marcus's_barrier_eV": {"HSE06": 0.73, "DD-r²SCAN": 0.81, "HISS": 0.72, "r²SCAN": 1.73}, "emitted_light_eV": {"HSE06": 1.66, "DD-r²SCAN": 2.06, "HISS": 2.02, "r²SCAN": 1.9}, "its_width_at_0_K_eV": {"HSE06": 0.58, "DD-r²SCAN": 0.6, "HISS": 0.61, "r²SCAN": 0.49}, "absorbed_light_that_frees_the_carrier_eV": {"HSE06": 4.02, "DD-r²SCAN": 4.89, "HISS": 5.01}, "direct_multiphonon_cross_section_at_300_K_cm²": {"HSE06": 9.2e-22, "DD-r²SCAN": 4.5e-24, "HISS": 1.3e-23, "r²SCAN": 2.5e-24}, "its_range_among_the_hybrids_in_decades": 2.3, "in_HSE06": {"coupling_eV_per_u½Å": 0.013, "coupling_taken_at": "Be_Ga–Li_Ga(0)", "Sommerfeld_factor_at_300_K": 1.0, "coefficient_at_300_K_cm³_per_s": 2.1e-14, "cross_section_cm²": {"150 K": 6.2e-23, "450 K": 9.8e-21}, "its_activation_energy_near_300_K_eV": 0.14}}, "hole_capture": {"reaction": "Be_Ga–Li_Ga(-1) + h⁺ → Be_Ga–Li_Ga(0)", "centre": "attractive", "energy_released_eV": {"HSE06": 1.17, "DD-r²SCAN": 1.98, "HISS": 1.81, "r²SCAN": 0.44}, "barrier_rests_on_an_extended_curve_in": "HSE06, DD-r²SCAN, HISS and r²SCAN", "barrier_on_the_curves_eV": {"HSE06": 0.0, "HISS": 0.03, "r²SCAN": 0.0}, "Marcus's_barrier_eV": {"HSE06": 0.0, "DD-r²SCAN": 0.06, "HISS": 0.02, "r²SCAN": 0.01}, "emitted_light_eV": {"HSE06": 0.18, "DD-r²SCAN": 0.65, "HISS": 0.38}, "its_width_at_0_K_eV": {"DD-r²SCAN": 0.52}, "absorbed_light_that_frees_the_carrier_eV": {"HSE06": 2.55, "DD-r²SCAN": 3.48, "HISS": 3.37, "r²SCAN": 1.12}, "doubts_on_the_cross_section": "A value over 1.1e-14 cm² passes what s-wave scattering allows at 300 K, so it only shows that the capture is very fast.", "direct_multiphonon_cross_section_at_300_K_cm²": {"HSE06": 3.1e-12, "DD-r²SCAN": 2.2e-13, "HISS": 1.5e-12, "r²SCAN": 1.5e-12}, "its_range_among_the_hybrids_in_decades": 1.1, "in_HSE06": {"coupling_eV_per_u½Å": 0.059, "coupling_taken_at": "Be_Ga–Li_Ga(0)", "Sommerfeld_factor_at_300_K": 28.0, "coefficient_at_300_K_cm³_per_s": 1.9e-05, "cross_section_cm²": {"150 K": 6.7e-12, "450 K": 1.9e-12}, "its_activation_energy_near_300_K_eV": -0.03}}, "agreement_between_methods": {"the_level_lies": {"in the gap's lower half": "HSE06, DD-r²SCAN, HISS and r²SCAN"}, "the_lower_barrier_on_the_curves_is": {"the hole's": "HSE06, DD-r²SCAN, HISS and r²SCAN"}, "the_electron's_capture_is": {"inverted": "HSE06, DD-r²SCAN, HISS and r²SCAN"}, "the_hole's_capture_is": {"inverted": "HSE06, DD-r²SCAN and HISS", "not inverted": "r²SCAN"}, "range_of_λ_among_the_hybrids_as_percent_of_its_mean": 23}, "atoms_in_HSE06": {"orbital_that_takes_the_carrier": "By Löwdin's projections at x = 0.5 and one k-point, which can make like atoms differ, it has 73% on O8 (mostly p), and 2% on the half of the atoms that is furthest from the defect.", "bonds_and_near_distances_that_change_most_Å_from_0_to_-1": ["O7–Li1 2.096 → 2.313", "Ga1–O8 2.053 → 1.863", "Ga1–O11 2.018 → 2.198", "O8–Li1 2.117 → 1.939", "Ga2–O8 1.891 → 1.777", "O10–Ga3 2.087 → 2.021"], "columns": "atom | place at x = 0, in Å from the defect's middle | move to x = 1, in Å | moments at x = 0 and 1, in μB | Bader charges likewise", "nearest_atoms": ["Be1 | -1.59 -0.90 -0.18 | -0.01 0.00 0.00 | 0.00 0.00 | 1.75 1.75", "Li1 | 1.59 0.90 0.18 | 0.04 -0.13 -0.15 | 0.01 0.00 | 0.90 0.90", "O1 | -0.62 -2.13 -0.18 | -0.02 0.00 0.01 | 0.02 0.00 | -1.45 -1.47", "O2 | -2.81 -0.77 0.83 | -0.01 0.00 0.00 | 0.00 0.00 | -1.48 -1.48", "O3 | -0.93 0.48 -0.71 | -0.05 0.01 0.00 | 0.02 0.00 | -0.80 -0.81", "O4 | -1.74 -0.21 -1.73 | -0.03 0.00 -0.01 | 0.00 0.00 | -0.77 -0.77", "O5 | 3.38 0.79 0.88 | 0.00 0.01 0.02 | 0.00 0.00 | -1.37 -1.37", "O6 | 1.77 2.36 -1.06 | 0.02 0.00 -0.01 | 0.00 0.00 | -1.37 -1.37", "O7 | 1.24 2.42 1.57 | 0.00 0.01 0.01 | 0.00 0.00 | -1.36 -1.35", "O8 | 1.69 -0.77 -1.12 | 0.16 -0.03 0.03 | 0.84 0.00 | -0.77 -1.36", "O9 | 1.23 -0.82 1.53 | 0.01 -0.01 0.02 | 0.01 0.00 | -1.35 -1.35", "Ga1 | 1.28 -2.26 0.24 | 0.03 0.12 -0.14 | 0.01 0.00 | 2.05 2.04", "Ga2 | 1.21 -0.69 -2.95 | 0.06 0.00 0.18 | 0.02 0.00 | 1.98 1.97", "O10 | 3.26 -2.25 0.78 | 0.03 -0.03 0.04 | 0.01 0.00 | -1.35 -1.35", "O11 | 1.20 -3.78 1.56 | 0.01 -0.01 -0.02 | 0.00 0.00 | -1.35 -1.35", "Ga3 | 3.12 -3.75 2.22 | -0.02 0.01 -0.02 | 0.00 0.00 | 2.05 2.05"]}, "curves_in_HSE06": {"columns": "x | Q in u½Å | the cell's energy in eV above its own minimum, of Be_Ga–Li_Ga(0) | of Be_Ga–Li_Ga(-1). Brackets mark a point that the curve leaves out, as one charge's electrons are changing their state there or before it, and a dash one that wasn't obtained.", "points": ["-1.66 | -4.47 | 2.620 | 6.672", "-1.23 | -3.32 | 1.409 | 4.834", "-0.81 | -2.19 | 0.604 | 3.290", "-0.40 | -1.08 | 0.146 | 2.037", "0.00 | 0.00 | 0.000 | 1.078", "0.25 | 0.67 | 0.055 | 0.622", "0.50 | 1.34 | 0.212 | 0.284", "0.75 | 2.02 | 0.448 | 0.073", "1.00 | 2.69 | (0.691) | 0.000", "1.35 | 3.62 | (0.988) | 0.152", "1.69 | 4.54 | – | 0.615", "2.02 | 5.44 | – | 1.415", "2.37 | 6.36 | – | 2.615"]}, "host_crystal": {"primitive_cell_Å": ["0.0000 3.0398 0.0000", "-1.3888 0.0000 5.6410", "6.1283 -1.5199 0.0022"], "supercell_matrix": [[-2, -2, -1], [-4, 1, 0], [1, -1, -2]], "nearest_image_Å": 12.6, "means_over_directions_in_r²SCAN": {"optical_permittivity": 3.78, "static_permittivity": 11.0, "mean_longitudinal_optical_phonon_meV": 80}, "masses_of_one_band_and_valley_in_HSE06": {"electron": {"density_of_states": 0.27, "harmonic_mean": 0.27}, "hole": {"density_of_states": 3.7, "harmonic_mean": 3.6}}}, "notes_on_the_results": {"notes_with_values_in_HSE06_unless_they_name_another_method": ["This Be_Ga–Li_Ga(0) lies 0.08 eV above the lowest that was found at that charge, which lies on site 1 of Ga's 2 kinds (4 O at a mean 1.84 Å in the crystal) and site 1 of Ga's 2 kinds (4 O at a mean 1.84 Å in the crystal). The level between the two charges' lowest states, which needs a change of site, is at 1.25 eV from the valence band's edge.", "In r²SCAN the search's lowest Be_Ga–Li_Ga(-1) had a net spin of 2 μB, but that method's values here are at HSE06's spin.", "In HSE06 the carrier changes its orbital on the defect between the minima. The curves keep to one orbital, so barriers beyond that change are less sure."]}, "run_times": ["HSE06 relaxation and search for lower electronic states in our DFT code, 4 runs (170 atoms): 24 to 48 s each on one H100.", "HSE06 in our DFT code: both charges' relaxations, the points of both curves, and the searches for lower electronic states (170 atoms): 205 s on one H100.", "HSE06 relaxation of the perfect supercell, and band edges in the primitive cell, in our DFT code (170 atoms): 19 s on one H200.", "HSE06 electron–phonon couplings with the band edges in our DFT code (170 atoms): 179 s on one H100.", "DD-r²SCAN in our DFT code: both charges' relaxations, the points of both curves, and the searches for lower electronic states (170 atoms): 297 s on one H100.", "DD-r²SCAN relaxation of the perfect supercell, and band edges in the primitive cell, in our DFT code (170 atoms): 17 s on one H200.", "HISS in our DFT code: both charges' relaxations, the points of both curves, and the searches for lower electronic states (170 atoms): 279 s on one H100.", "HISS relaxation of the perfect supercell, and band edges in the primitive cell, in our DFT code (170 atoms): 51 s on one H200.", "r²SCAN in our DFT code: both charges' relaxations, the points of both curves, and the searches for lower electronic states (170 atoms): 934 s on 32 vCPUs (Intel Xeon 6975P-C).", "r²SCAN relaxation of the perfect supercell, and band edges in the primitive cell, in our DFT code (170 atoms): 20 s on 32 vCPUs (AMD EPYC)."]}